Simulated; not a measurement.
{"formula": "As2Te0.333Se2.667", "space_group": "C2/m", "property": "random alloy", "of": {"alloy": "As2(Te1-xSex)3", "x": 0.889}, "method": {"name": "r²SCAN+rVV10 on a special quasirandom cell of 90 atoms, at 0 K and without the entropy of mixing; the gap is HSE06's without spin–orbit coupling, self-consistent on one k-point, plus what a dense mesh adds in the end members, and with degenerate band edges averaged", "program": "The DFT code, and icet 4.0 for the arrangement", "known_error": "In our tests on 150 semiconductors to which it gave 1 to 4 eV, HSE06 missed the measured gap by 0.3 eV on average, and was up to about 1 eV too narrow in ionic ones; in 15 alloys, mostly of tetrahedral semiconductors, its bowing was 0.2 eV off on average."}, "notes": ["A point with no name holds a band edge of an end member, and in the alloy may lie on a valley's slope.", "The gap with spin–orbit coupling is HSE06's, less the 0.02 eV that the coupling takes from the end members' gaps in r²SCAN+rVV10, in proportion.", "The distances are means over each shared site's 3 nearest atoms.", "Te is spread evenly over 3 kinds of site, though real atoms may prefer one.", "The formation energy is relative to grey As, trigonal Se and trigonal Te.", "Coordinates of k are in the reciprocal axes of the conventional cell."], "structure": {"cell": {"a": 13.834, "b": 3.764, "c": 9.59, "beta": 94.5}, "sites": [["As", "4i", 0.1163, 0, 0.4333], ["As", "4i", 0.2952, 0, 0.8619], [{"Te": 0.111, "Se": 0.889}, "4i", 0.1311, 0, 0.9673], [{"Te": 0.111, "Se": 0.889}, "4i", 0.2733, 0, 0.3338], [{"Te": 0.111, "Se": 0.889}, "4i", 0.4657, 0, 0.7101]], "relaxed_in": "r²SCAN+rVV10", "starting_structure": "one between the relaxed As2Te3 and As2Se3, both begun in the structure of As2Te3, which is a measured one from the Crystallography Open Database"}, "values": {"band_gap_eV": 1.0, "band_gap_with_spin_orbit_eV": 0.98, "gap_type": "indirect", "valence_top_at": "near k = (1, 0.19, 0)", "conduction_bottom_at": "zone-boundary point k = (1, 0, −0.5)", "least_direct_gap_eV": 1.08, "gaps_to_the_conduction_edge_at_other_points_eV": {"near k = (0.62, 0, −0.49)": 1.02, "near k = (0.26, 0, −0.47)": 1.04, "near k = (0.03, 0, 0.31)": 1.05, "zone-boundary point k = (1, 0, 0)": 1.21}, "bowing_at_this_x_eV": 0.39, "end_members_gaps_in_this_structure_eV": {"As2Te3": 0.76, "As2Se3": 1.07}, "mixing_energy_meV_per_atom": 3.7, "interaction_parameter_eV_per_shared_site": 0.063, "formation_energy_eV_per_atom": -0.106, "density_g_per_cm3": 5.38, "volume_Å3_per_atom": 24.89, "volume_above_vegards_law_percent": 0.7, "mean_nearest_neighbour_distances_Å": {"As–Te": 2.78, "As–Se": 2.63}}, "ground_state": {"method": "r²SCAN+rVV10", "program": "dft", "energy_above_hull_meV_per_atom": 16}, "notes_on_the_results": {"notes": ["Among measured and predicted phases the hull is of As2Se3 (P2_1/c) and As2Te3 (C2/m), and lies 12 meV per atom below the end members in this structure, from which the mixing energy is taken.", "The structure is the supercell's average, in As2Te3's symmetry, and the atoms lie up to 0.24 Å from its sites. A learned potential took the relaxation's first steps, and DFT finished it."]}, "run_times": {"this_property": ["r²SCAN+rVV10 single point, 3 runs (10 atoms): from 8 s (36 k-points, spin-polarised) to 34 s (40 k-points, spin-polarised) on 4 vCPUs, summing to 59 s.", "r²SCAN+rVV10 relaxation, 2 runs (10 atoms): 13 s (120 k-points, 6 steps) and 37 s (81 k-points, 10 steps) on 16 vCPUs (AMD EPYC).", "r²SCAN+rVV10 relaxation (10 atoms, 40 k-points, 7 steps): 20 s on 4 vCPUs (Intel Xeon Gold 6455B).", "r²SCAN+rVV10 single point with band energies, 4 runs (10 atoms, 96 k-points): from 14 s (bands at 26 k-points) to 33 s (bands at 70 k-points) on 4 vCPUs, summing to 92 s.", "r²SCAN+rVV10+SOC single point with band energies, 2 runs (10 atoms, 48 k-points): 3 s (bands at 14 k-points) and 4 s (with a search for the band edges over many further k-points) on one H100 GPU.", "The learned potential PET-MAD, first guess at the structure, which DFT may not use (10 atoms): 13 s on 4 vCPUs (AMD EPYC).", "r²SCAN+rVV10 single point, 4 runs (10 atoms): from 12 s (72 k-points) to 20 s (40 k-points, spin-polarised) on 4 vCPUs (AMD EPYC), summing to 65 s.", "r²SCAN+rVV10 relaxation, 5 runs: from 9 s (10 atoms, 160 k-points, 2 steps) to 5.0 min (90 atoms, 2×2×2 k-mesh, 9 steps) on 16 vCPUs (AMD EPYC), summing to 6.0 min.", "r²SCAN+rVV10 single point with band energies, 4 runs: from 6 s (10 atoms, 108 k-points, bands at 35 k-points) to 2.5 min (90 atoms, 1 k-point, bands at 11 k-points) on 16 vCPUs, summing to 2.9 min.", "r²SCAN+rVV10 single point with band energies, 2 runs (10 atoms, 9 k-points, bands at 9 k-points): 8 to 9 s each on 4 vCPUs (AMD EPYC).", "The learned potential PET-MAD, relaxations of the shaken end members, with the choice of their supercell (90 atoms): 55 s on 4 vCPUs (AMD EPYC).", "HSE06 single point with band energies, 4 runs (10 atoms, bands at 9 k-points): from 33 s (60 k-points) to 44 s (9 k-points) on 16 vCPUs (AMD EPYC), summing to 2.7 min.", "icet and the learned potential PET-MAD, search for a special quasirandom structure, and its relaxation to start DFT from (90 atoms): 66 s on 4 vCPUs (AMD EPYC).", "r²SCAN+rVV10+SOC single point with band energies, 2 runs (10 atoms, 9 k-points, bands at 9 k-points): 10 s each on 16 vCPUs (AMD EPYC).", "HSE06 single point with unfolded bands (90 atoms, 1 k-point, bands at 8 k-points): 1.7 h on 32 vCPUs (AMD EPYC).", "Together these used 57 vCPU-hours and 7 s of an H100.", "Of these, the runs added for a random alloy's supercell (methods run: r²SCAN+rVV10, a learned potential, HSE06, r²SCAN+rVV10+SOC) used 57 vCPU-hours.", "A calculation may also rest on runs that weren't added for it.", "Its runs, timed or not, include those on its pure end members."]}}